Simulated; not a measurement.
{"formula": "HgP2", "space_group": "P6_3/mmc", "property": "vacancy", "of": {"defect": "Hg vacancy", "charge": 0}, "method": {"name": "r²SCAN+rVV10 supercell, relaxed in a fixed cell", "program": "dft", "known_error": "In 25 pure metals the vacancy's energy was 0.3 eV from the measured one on average and up to 1.1 eV off, and five vacancies other than O's in compounds with a gap were 0.2 to 1.1 eV too low; no alloy or metallic compound was checked, and of magnetic compounds only two oxides, whose O vacancies were 0.3 and 0.9 eV too high."}, "notes": ["It is in a supercell of 72 atoms that repeats every 11.3 Å.", "Only the neutral defect was calculated, though in a crystal with a gap a charged one may cost less.", "The values leave out spin–orbit coupling."], "caution": "Some of these results are doubtful; see the notes after them.", "values": {"formation_energy_with_its_atom_put_in_its_element_eV": 0.44, "the_same_with_no_atom_moved_eV": 0.47, "element_as": "solid Hg (space group R-3m)", "change_of_net_moment_muB": 0.0}, "structure": {"cell": {"a": 3.264, "c": 14.633}, "sites": [["Hg", "2b", 0, 0, 0.25], ["P", "4f", "1/3", "2/3", 0.042]], "relaxed_in": "r²SCAN+rVV10", "starting_structure": "a calculated one from the Alexandria database"}, "ground_state": {"method": "r²SCAN+rVV10", "program": "dft", "energy_above_hull_meV_per_atom": 38, "magnetic_order": "none"}, "notes_on_the_results": {"notes": ["The energy with no atom moved is rough, since it adds the gain by relaxing as found on the relaxation's coarser k-points.", "Relaxing moves the nearest atoms: 6 Hg by 0.06 Å inwards; 6 P by under 0.01 Å.", "The crystal's gap in r²SCAN+rVV10 is 0.38 eV, and the vacancy leaves no level deep in it, and no free electrons or holes.", "The final run's finer k-points raised the vacancy's energy by 0.12 eV, which is included. A learned potential (PET-OMat) gave DFT its first guess, and found no other low minimum by pushing the atoms around this vacancy. A further starting structure for DFT had a new bond between two of the vacancy's anions. That gave no clearly lower form.", "The crystal lies above a mixture that has elemental Hg, so Hg's chemical potential in it may be above the element's, which would raise the energy by as much.", "The remaining notes are on the crystal's structure and ground state.", "Another structure of this formula, one built by analogy with a form of CdP₂, in space group Pna2_1, lies 34 meV per atom below the crystal.", "In r²SCAN+rVV10, a gap as narrow as this crystal's is often half the real one, or less."]}, "run_times": {"this_property": ["The learned potential PET-OMat, relaxations of a supercell with a vacancy (71 atoms, 1 defect position): 40 s on 16 vCPUs (AMD EPYC).", "r²SCAN+rVV10 relaxation in a fixed cell, 3 runs (2×2×2 k-mesh): from 21 s (71 atoms, 4 steps) to 58 s (71 atoms, 6 steps) on 16 vCPUs, summing to 1.9 min.", "r²SCAN+rVV10 single point, 7 runs: from 22 s (71 atoms, 2×2×2 k-mesh) to 2.8 min (72 atoms, 48 k-points) on 16 vCPUs (Intel Xeon), summing to 8.0 min.", "r²SCAN+rVV10 single point, 2 runs (6 atoms): 4 s (96 k-points) and 6 s (576 k-points) on 4 vCPUs (Intel Xeon).", "Together these used 2.8 vCPU-hours.", "Its runs, timed or not, include those on the perfect crystal, but not any shared ones behind its element's energy."]}}